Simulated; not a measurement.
{"formula": "BaSrMgTe3", "space_group": "Pnma", "property": "band gap under pressure", "method": {"name": "r²SCAN+rVV10, from cells of slightly less and more volume with the shape and atoms relaxed, at 0 K", "program": "dft", "known_error": "In our tests of r²SCAN on nine mostly stiff crystals without moments, the gap's dE/d ln V was on average 1.0 eV from the measured one and its dE/dP 7 meV per GPa, though a soft crystal's error per GPa can be many times that."}, "notes": ["The slopes leave out spin–orbit coupling, which can change them.", "The remaining notes are on the crystal's structure and ground state.", "The gap in r²SCAN+rVV10 is typically 20 to 30% too narrow, by our tests.", "With spin–orbit coupling a gap in r²SCAN+rVV10 is usually too narrow, so it needn't be nearer the real one than the gap without."], "caution": "The crystal's structure or ground state is in some doubt; see the notes after the results.", "values": {"gap_slope_with_pressure_meV_per_GPa": -74.8, "gap_slope_with_log_volume_eV": 2.45, "least_direct_gap_slope_with_log_volume_eV": 2.45, "hydrostatic_bulk_modulus_GPa": 32.7}, "structure": {"cell": {"a": 9.724, "b": 4.729, "c": 18.441}, "sites": [["Ba", "4c", 0.0744, 0.25, 0.2089], ["Sr", "4c", 0.2477, 0.25, 0.9597], ["Mg", "4c", 0.1257, 0.25, 0.6328], ["Te", "4c", 0.0128, 0.25, 0.4044], ["Te", "4c", 0.192, 0.25, 0.7793], ["Te", "4c", 0.3783, 0.25, 0.5646]], "relaxed_in": "r²SCAN+rVV10", "starting_structure": "a calculated one from the Open Quantum Materials Database"}, "ground_state": {"method": "r²SCAN+rVV10", "program": "dft", "energy_above_hull_meV_per_atom": 31, "band_gap_eV": 1.91, "band_gap_with_spin_orbit_eV": 1.69, "magnetic_order": "none"}, "notes_on_the_results": {"notes": ["With 2% less and more volume (steps of 0.02 in ln V), and the shape and atoms relaxed, the pressure changes by +0.69 and −0.62 GPa, which is a bulk modulus of 32.7 GPa. Each 1% of volume changes a by 0.52%, b by 0.22% and c by 0.27%.", "The r²SCAN+rVV10 gap changes by −49 meV when squeezed and by +49 meV when stretched, so dE/d ln V is 2.45 eV and dE/dP is −74.8 meV per GPa.", "The gap stays direct, so the least direct gap has nearly the same slope.", "The remaining notes are on the crystal's structure and ground state.", "The ground state's band edges weren't searched for again with spin–orbit coupling, so its gap with that may be too wide."]}, "run_times": {"this_property": ["r²SCAN+rVV10 relaxation in a fixed cell, 8 runs (24 atoms, 60 k-points): from 11 s (1 step) to 73 s (4 steps) on 16 vCPUs, summing to 5.8 min.", "r²SCAN+rVV10 single point with band energies, 3 runs (24 atoms, 12 k-points, bands at 48 k-points): 53 to 54 s each on 16 vCPUs (Intel Xeon), summing to 2.7 min.", "Together these used 2.3 vCPU-hours."]}}